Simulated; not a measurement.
{"formula": "Hf6AuAs2", "space_group": "P-62m", "property": "Bader charges", "method": {"name": "r²SCAN, with Bader's analysis of the density", "program": "our DFT code", "known_error": "In our tests on over 100 crystals, our DFT code's and VASP's mean charges of an element differed by 0.01 e in the median, and by about 0.3 e at most, in perchlorates, where our DFT code's match a calculation with all the electrons."}, "notes": ["Sites are numbered by element in the order of the structure's list, and are given only where an element's atoms differ by 0.05 e or more.", "A Bader charge is not an oxidation state: in a salt it's usually smaller, and in an alloy it also counts how the atoms share the space.", "Our own script averages the atoms' charges, and gives any maximum of the density on a bond between two like atoms of a non-metal or metalloid to those atoms.", "Electrons between the atoms, as in an electride, count as an atom's unless the density has a maximum there.", "The values leave out spin–orbit coupling."], "structure": {"cell": {"a": 7.456, "c": 3.682}, "sites": [["Hf", "3f", 0.4108, 0, 0], ["Hf", "3g", 0.7374, 0, 0.5], ["Au", "1a", 0, 0, 0], ["As", "2d", "1/3", "2/3", 0.5]], "relaxed_in": "r²SCAN", "starting_structure": "a calculated one from the Alexandria database"}, "values": {"mean_charges_e": {"Hf": 1.03, "Au": -2.4, "As": -1.89}, "charges_of_unlike_sites_e": {"Hf1": 0.94, "Hf2": 1.11}, "mean_basin_volumes_Å3": {"Hf": 17.1, "Au": 25.5, "As": 24.6}}, "ground_state": {"method": "r²SCAN", "program": "our DFT code", "energy_above_hull_meV_per_atom": 80, "magnetic_order": "none"}, "run_times": {"this_property": ["Our DFT code, r²SCAN single point with Bader charges (9 atoms, 686 k-points): 90 s on 4 vCPUs (Intel Xeon)."]}}